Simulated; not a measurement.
{"formula": "Cu2GeS3", "space_group": "Cc", "property": "an insulator's quasiparticle gap, as photoemission measures it", "method": {"name": "G₀W₀, starting from the crystal as relaxed in r²SCAN", "program": "dft", "settings": {"start": "HSE06"}, "as_run": ["G₀W₀ from HSE06, by the DFT code, on the structure that r²SCAN relaxed in the DFT code, with the screening's full dependence on frequency and without spin–orbit coupling or phonons."], "by_quantity": ["band gap, least direct gap: G₀W₀ from HSE06"], "in_general": "One step of many-body perturbation theory corrects a starting functional's band edges for screened exchange and correlation. Excitons, phonons and spin–orbit coupling, which usually lower absorption edges, are left out. Started from r²SCAN it averaged 0.1 eV above 24 simple solids' measured gaps, and started from HSE06 0.3, scattering by 0.2. Those tests extrapolated the basis, where this calculation takes the DFT code's correction for it, and their errors needn't hold where compact d or f levels form a band edge. The DFT code calculates the quasiparticle levels. Our own scripts extrapolate them in k-points, apply the DFT code's correction for the incomplete basis, interpolate the corrections onto the crystal's denser bands, and for heavy atoms may estimate spin–orbit coupling from its effect in r²SCAN."}, "notes": ["G₀W₀ from HSE06, by the DFT code, on the structure that r²SCAN relaxed in the DFT code, with the screening's full dependence on frequency and without spin–orbit coupling or phonons."], "caution": "Some of these results are doubtful; see the notes after them.", "structure": {"cell": {"a": 6.423, "b": 11.211, "c": 6.443, "beta": 109.05}, "sites": [["Cu", "4a", 0, 0.0848, 0], ["Cu", "4a", 0.0043, 0.2521, 0.4993], ["Ge", "4a", 0.02, 0.4126, 0.0186], ["S", "4a", 0.3796, 0.0824, 0.1328], ["S", "4a", 0.3807, 0.2471, 0.6259], ["S", "4a", 0.384, 0.4155, 0.1243]], "relaxed_in": "r²SCAN", "starting_structure": "a calculated one from the Materials Project"}, "values": {"band_gap_by_G₀W₀_from_HSE06_in_eV": 1.42, "least_direct_gap_by_G₀W₀_from_HSE06_in_eV": 1.42, "excess_of_the_least_direct_gap_over_the_band_gap_by_G₀W₀_from_HSE06_in_eV": 0}, "notes_on_the_results": {"notes": ["Band gap by G₀W₀: 1.42 eV, direct, at Γ.", "In HSE06, G₀W₀'s two edge states lie 1.20 eV apart. With bare exact exchange in place of HSE06's exchange and correlation they would lie 8.3 eV apart, so screening takes back 6.9 eV. The quasiparticles' weights Z are 0.75 at the top and 0.79 at the bottom.", "Convergence: 64 k-points, with the screening and the empty bands cut off at 100 eV, give an unconverged 1.10 eV between the final edge states. Extrapolating the mesh, from 27 and 64 points, changes that by +0.01 eV. The DFT code's own correction for the incomplete basis, taken from two further runs on that finer mesh, one without it and one with it and with the program's own choice of bands and screening cutoff, changes those states' separation by +0.32 eV. The numerical error is about ±0.25 eV, mostly from the basis. That error's share from the basis isn't measured for this crystal, but is taken as 40% of the correction, and at least 0.25 eV.", "The compact d levels of Cu converge very slowly with the basis in GW, so where they form a band edge, the gap rests on the DFT code's correction for that basis, and may be off by a few tenths of an eV. Spin–orbit coupling changes r²SCAN's gap by under 0.02 eV."], "on_the_method": {"caveats": ["The compact d levels of Cu converge very slowly with the basis in GW, so where they form a band edge, the gap rests on the DFT code's correction for that basis, and may be off by a few tenths of an eV.", "The numerical error is about ±0.25 eV, mostly from the basis. That error's share from the basis isn't measured for this crystal, but is taken as 40% of the correction, and at least 0.25 eV."], "uncertainty_of_the_calculation": {"band gap": "0.25 eV"}}}, "run_times": {"this_calculation": ["G₀W₀@HSE06 quasiparticle energies with their ground state (12 atoms, 3×3×3 k-mesh, 568 bands, 100 eV screening cutoff): 42 s on 16 vCPUs (AMD EPYC).", "G₀W₀@HSE06 quasiparticle energies with their ground state (12 atoms, 4×4×4 k-mesh, 568 bands, 100 eV screening cutoff): 1.9 min on 60 vCPUs (AMD EPYC).", "G₀W₀@HSE06 quasiparticle energies without the basis correction, with their ground state (12 atoms, 4×4×4 k-mesh, 568 bands, 100 eV screening cutoff): 2.0 min on 16 vCPUs (Intel Xeon).", "G₀W₀@HSE06 quasiparticle energies with the basis correction, with their ground state (12 atoms, 4×4×4 k-mesh, 365 bands, 100 eV screening cutoff): 1.9 min on 16 vCPUs (Intel Xeon).", "r²SCAN single point with band energies, 2 runs (12 atoms, 108 k-points): 13 s (bands at 1 k-point) and 20 s (bands at 27 k-points) on 4 vCPUs (AMD EPYC).", "r²SCAN+SOC single point with band energies (12 atoms, 80 k-points, with a search for the band edges over many further k-points): 22 s on 16 vCPUs (AMD EPYC).", "Together these used 3.2 vCPU-hours."]}}